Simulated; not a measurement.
{"formula": "Zr4Co2Zn5", "space_group": "P2/m", "property": "plasma frequency and Fermi velocity", "method": {"name": "r²SCAN", "program": "The DFT code and BoltzTraP2 26.3.1", "known_error": "In our tests on 28 metals, its plasma frequencies missed the measured ones by 13% in the median and were mostly too high, most of all in the magnets Fe and FeSn, at 1.7 and 2.6 times the measured."}, "notes": ["BoltzTraP2 interpolated the bands from 3276 irreducible k-points. The sums over the Fermi surface are at 300 K, without spin–orbit coupling. The plasma frequency is Drude's, unscreened. All electrons are taken to have one mean free path λ, which isn't calculated. Correlations that make electrons heavier are left out.", "These are the figures of the magnetic order that is given, and can change much with that order.", "The remaining notes are on the crystal's structure and ground state.", "r²SCAN puts the magnetic metals Cr, Fe and Co too low in energy beside many of their compounds, so one that has been made can seem unstable, most of all where that element is among its competing phases.", "r²SCAN can give a metal moments that are too large, or that the real one lacks, and can choose the wrong order."], "values": {"plasma_frequency_eV": 2.5, "rms_fermi_velocity_1e5_m_per_s": 2.55, "resistivity_times_mean_free_path_1e-16_ohm_m2": 22.1, "lowest_plasma_frequency_eV": 2.18, "highest_plasma_frequency_eV": 2.77, "resistivity_times_mean_free_path_along_best_axis_1e-16_ohm_m2": 20.1, "resistivity_times_mean_free_path_along_worst_axis_1e-16_ohm_m2": 26.0}, "structure": {"cell": {"a": 6.785, "b": 3.163, "c": 8.755, "beta": 93.14}, "sites": [["Zr", "2m", 0.2606, 0, 0.5498], ["Zr", "2m", 0.3451, 0, 0.1381], ["Co", "2n", 0.4364, 0.5, 0.3588], ["Zn", "1b", 0, 0.5, 0], ["Zn", "2n", 0.058, 0.5, 0.3016], ["Zn", "2n", 0.2963, 0.5, 0.8408]], "relaxed_in": "r²SCAN", "starting_structure": "a guess, made by putting other elements into a structure that a learned potential had relaxed, and scaling its cell"}, "ground_state": {"method": "r²SCAN", "program": "dft", "energy_above_hull_meV_per_atom": 100, "magnetic_order": "antiferromagnetic"}, "notes_on_the_results": {"notes": ["The plasma frequency is 2.77 eV along b, 2.51 at 10° from the normal to the ab plane and 2.18 at 10° from a, with a root mean square of 2.50. On their own k-mesh, these sums have 0.63 states per eV and atom at the Fermi level.", "The resistivity times λ is 20.1 × 10⁻¹⁶ Ω m² along b, 21.0 at 9° from the normal to the ab plane and 26.0 at 9° from a, with a harmonic mean of 22.1."]}, "run_times": {"this_property": ["r²SCAN single point with band energies, 18 runs (22 atoms, 256 k-points, spin-polarised): from 58 s (bands at 65 k-points) to 3.1 min (bands at 320 k-points) on 16 vCPUs (AMD EPYC), summing to 41 min.", "BoltzTraP2, band interpolation and Boltzmann transport, 4 runs (22 atoms, 28 bands): from 4 s (65 irreducible k-points) to 9 s (1,131 irreducible k-points) on 4 vCPUs (AMD EPYC), summing to 22 s.", "BoltzTraP2, band interpolation and Boltzmann transport (22 atoms, 28 bands, 3,276 irreducible k-points): 35 s on 32 vCPUs (AMD EPYC).", "Together these used 11 vCPU-hours."]}}